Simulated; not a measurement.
{"property": "how strain changes a point defect's energies", "host": "B2 RuAl", "formula": "RuAl", "defect": "S on a site of Al", "symbol": "S_Al", "method": "Plane-wave PAW DFT, in a supercell of 128 sites with 6×6×6 k-points, Methfessel–Paxton smearing of 0.2 eV and the defect's own symmetry, at 0 K and without vibrations, dispersion or spin–orbit coupling. It started on that site and was rattled and relaxed, and no other site was searched. PBEsol relaxed the atoms to 0.005 eV/Å without strain, and to 0.01 at each strain of the series. r²SCAN and RPBE each moved the atoms again, without strain. Each method has its own lattice and elastic constants, and its cutoff's middle is 390 eV in PBEsol, 450 eV in r²SCAN and 390 eV in RPBE. Each relaxed cell was searched for lower electronic states of that symmetry. A strained one starts from the unstrained structure and magnetic order, so another form may come lower under strain. Dipoles come from the stress less the perfect supercell's, averaged over the defect's own symmetry.", "known_error": "On about 4×4×4 k-points the main method (PBEsol, or RPBE in Fe, Co and Ni) missed 63 measured volumes of solutes and vacancies in elemental metals by just over 25% of their mean size on average, with every clear sign right, which narrowly fails a mark that was set beforehand. It was worst in iron and for both vacancies that were checked, whose contractions came out about twice the measured ones. No compound was checked. The series' departures from straight lines depend on the k-mesh, and are unsure.", "definitions": "Strain and stress are positive in tension. The conventional cell's a lies along x and its b in the plane of x and y, and tensors are listed as xx, yy, zz, yz, xz and xy. The elastic dipole is minus the formation energy's slope in the strain, with the atoms' chemical potentials fixed. The relaxation volume is that energy's slope in the pressure, where 1 Å³ is 6.24 meV/GPa. It's the crystal's change of volume at a fixed number of sites. An atom's listed neighbours are only its nearest, and may leave out bonds that are over about a tenth longer. Under biaxial strain the crystal is a film on the named plane with a free face, and under uniaxial stress a bar along the named direction with free sides, both by linear elasticity.", "notes": [], "host_crystal": {"space_group": "Pm-3m", "a_b_c_Å": {"PBEsol": [2.976, 2.976, 2.976], "r²SCAN": [2.983, 2.983, 2.983], "RPBE": [3.021, 3.021, 3.021]}, "volume_per_atom_Å3": {"PBEsol": 13.18, "r²SCAN": 13.27, "RPBE": 13.79}, "bulk_modulus_GPa": {"PBEsol": 219, "r²SCAN": 221, "RPBE": 194}, "elastic_constants_in_PBEsol_GPa": {"C11": 337, "C12": 160, "C44": 136}}, "structure_in_PBEsol": {"point_group_within_0.04_Å": "m-3m", "in_words": "One S has 8 Ru at 2.46 Å, and lies on a site of Al, which in the perfect crystal has 8 neighbours at a mean 2.58 Å.", "nearest_atoms_Å": ["S 0.00 0.00 0.00", "Ru -1.42 -1.42 -1.42", "Ru -1.42 -1.42 1.42", "Ru 1.42 -1.42 -1.42", "Ru 1.42 -1.42 1.42", "Ru -1.42 1.42 -1.42", "Ru 1.42 1.42 -1.42", "Ru -1.42 1.42 1.42", "Ru 1.42 1.42 1.42"]}, "Bader_charges_and_volumes_in_PBEsol": "S -0.51 e and 12.4 Å³; the perfect host's Al +1.95 e and 5.3 Å³; the perfect host's Ru -1.95 e and 21.1 Å³", "elastic_dipole_eV": {"PBEsol": [-3.7, -3.7, -3.7, 0.0, 0.0, 0.0], "r²SCAN": [-3.0, -3.0, -3.0, 0.0, 0.0, 0.0], "RPBE": [-3.1, -3.1, -3.1, 0.0, 0.0, 0.0]}, "relaxation_volume_Å3": {"PBEsol": -2.7, "r²SCAN": -2.2, "RPBE": -2.5}, "slopes_of_the_formation_energy": {"meV_per_%_of_biaxial_strain": {"(0 0 1)": {"PBEsol": 38, "r²SCAN": 33, "RPBE": 33}}, "meV_per_%_of_strain_under_uniaxial_stress": {"[1 0 0]": {"PBEsol": 13, "r²SCAN": 11, "RPBE": 11}}}, "agreement_of_the_methods": "Each of the defect's volumes and slopes has 3 methods. Of the 3 that aren't close to zero, they agree on every sign, and their range is a median 15% of the largest size.", "series_in_PBEsol": {"hydrostatic_pressure": {"volume_change_%": [-1.5, 0.0, 1.5], "pressure_GPa": [3.41, 0.0, -3.17], "defect": {"change_in_formation_energy_meV": [-56, 0, 53], "mean_distance_from_S_to_its_8_nearest_Ru_Å": [2.447, 2.456, 2.466]}}, "biaxial_strain_on_(0 0 1)": {"strain_%": [-2.0, -1.0, 0.0, 1.0, 2.0], "stress_GPa": [-7.35, -3.56, 0.0, 3.35, 6.53], "volume_change_per_unit_strain": 1.05, "defect": {"change_in_formation_energy_meV": [-56, -33, 0, 44, 101], "mean_distance_from_S_to_its_8_nearest_Ru_Å": [2.444, 2.45, 2.456, 2.463, 2.469]}}, "uniaxial_stress_along_[1 0 0]": {"strain_%": [-1.0, 0.0, 1.0], "stress_GPa": [-2.4, 0.0, 2.28], "volume_change_per_unit_strain": 0.36, "defect": {"change_in_formation_energy_meV": [-10, 0, 16], "mean_distance_from_S_to_its_8_nearest_Ru_Å": [2.454, 2.456, 2.458]}}}, "run_times": ["PBEsol relaxation, in the DFT code (128 atoms): 52 s on 32 vCPUs (AMD EPYC 9755).", "PBEsol relaxation and search for lower states of the perfect supercell, in the DFT code (128 atoms): 69 s on 32 vCPUs (AMD EPYC).", "PBEsol relaxation and search for lower states, in the DFT code (128 atoms): 180 s on 32 vCPUs (Intel Xeon).", "PBEsol relaxations and searches for lower states under strain of the perfect supercell, in the DFT code, 3 runs (128 atoms): 167 to 805 s each on 32 vCPUs (AMD EPYC).", "PBEsol relaxations and searches for lower states under strain, in the DFT code, 3 runs (128 atoms): 440 to 885 s each on 32 vCPUs (AMD EPYC, Intel Xeon).", "r²SCAN relaxation and search for lower states of the perfect supercell, in the DFT code (128 atoms): 114 s on 32 vCPUs (AMD EPYC).", "r²SCAN relaxation and search for lower states, in the DFT code (128 atoms): 364 s on 32 vCPUs (AMD EPYC).", "RPBE relaxation and search for lower states of the perfect supercell, in the DFT code (128 atoms): 80 s on 32 vCPUs (AMD EPYC).", "RPBE relaxation and search for lower states, in the DFT code (128 atoms): 273 s on 32 vCPUs (Intel Xeon)."]}